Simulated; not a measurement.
{"conductor": "TiAl (L10)", "space_group": "P4/mmm (123)", "shape": "a free-standing wire along [001]", "atoms_in_the_bare_cut's_repeat": "Al2Ti2", "nominal_diameter_nm_at_r²SCAN's_lattice": 0.45, "series": ["The wires of TiAl (L10) along [001]"], "about": "The ballistic conductance counts the channels that are open along the current, with the atoms at rest. It's the most that this perfect periodic structure could pass, with ideal contacts, and isn't a resistivity: a real line conducts far less once it's longer than a mean free path, and roughness can scatter its surface's states most.", "method": "Plane-wave PAW DFT in VASP, in r²SCAN, PBEsol and RPBE, at 450 eV, with the datasets Al and Ti_pv, about 11 Å of vacuum and no dipole correction. The structure is r²SCAN's, and in PBEsol and RPBE it's scaled evenly to that method's own bulk volume, without being relaxed again. The self-consistent run, which gives the work function, has a Gaussian smearing of 0.06 eV, and k-points that span 60 Å or more. In its fixed potential we took the bands and their slopes at 80 k-points in r²SCAN, on a mesh that is 9 times as fine near the Fermi level. Our own script then continued each level linearly across its cell of that mesh, found the chemical potential at 300 K, and averaged the number of open channels over the electrons' energies. The bulk's values are calculated likewise, along the same direction. The nominal diameter and cross-section are those of a cylinder that holds the conductor's atoms at the bulk's mean volume for an atom. The excess energy is at 0 K, over as much of the bulk crystal as its atoms make. 1 fΩ m² is 10⁻¹⁵ Ω m², and one quantum is 77.5 µS.", "structure_found_by": "Of the round cuts of about this diameter through the crystal, we took the one that breaks the fewest bonds for its girth and keeps near the formula, by a count of bonds and not by DFT. It keeps r²SCAN's bulk lattice along its axis, in the shortest repeat. PBEsol relaxed all its atoms, both as cut and from a shaken start with no symmetry. The shaken one ended no lower, to within 4 meV, so r²SCAN then relaxed the other. Longer repeats and other packings weren't searched, so it needn't be the lowest form, and a real wire might reconstruct or break up. r²SCAN's relaxation has 0.1 eV of smearing, and k-points that span 80 Å or more. With those it also tried a start with parallel moments and one with mixed signs. The cell is 0.328 eV lower with moments, so it was relaxed again with them, and the other methods start from those. Each method's final run also started from larger moments, whose state is taken, with no further relaxation, if it's over 3 meV lower. r²SCAN was also searched again with its final run's settings, from parallel and mixed moments, and the lowest settled state is taken if it's over 3 meV lower, in that method alone and with no further relaxation. Another magnetic order may be lower still.", "tests": "Our sums gave free electrons' exact conductance within 1% in one, two and three dimensions, but they can miscount at a node or a small gap, usually upwards, unless the mesh there is very fine. Several metals' bulk conductances are within about 1% of those that a second code, our DFT code, gave by another method, and CoSi's and CuAl2's within 3%. A finer mesh moved most tested bulks' by at most about 1%. In six wires, of Cu, Ru, Mo, NiAl, CoSi and NbAs, a cutoff of 600 eV, 5 Å more vacuum or denser k-points in the self-consistent run moved r²SCAN's conductance by at most 1.3%, its excess energy by 0.2% and its work function by 0.09 eV (2%). Two other settings matter more. ", "lab_check": "The conductance hasn't been checked against measurements. The work functions missed our check, on 24 clean faces of ten elements, in films of 1.5 nm or more, against Derry, Kern and Worth's recommended values (as arXiv:1902.07811 quotes them). On average r²SCAN's were 0.28 eV (5.9%) off, PBEsol's 0.20 eV (4.2%) and RPBE's 0.41 eV (8.7%), mostly too low, where our mark was 5%. Their changes between faces were 38 to 43% off, against a mark of 35%, though about 89% had the right sign.", "doubts": ["Its planes and directions are indexed in the four-atom, face-centred cell.", "Some of these results are doubtful; see the notes after them."], "results": {"r²SCAN": {"ballistic_conductance_along": {"[001]": {"in_quanta_of_2e2_over_h": 1.5, "per_area_of_the_cross_section_per_fOhm_m2": 0.736, "the_bulk's_per_fOhm_m2": 0.711, "over_the_bulk's": 1.04, "quanta_with_the_chemical_potential_shifted_by_eV": {"-0.2": 2.44, "-0.1": 1.59, "+0.1": 1.5, "+0.2": 1.41}, "percent_in_the_up_spin": 67, "conductivity_over_the_bulk's_if_all_states_had_one_lifetime": 1.19}}, "density_of_states_at_the_chemical_potential_per_eV_and_atom_of_the_conductor": 0.42, "the_bulk's_density_of_states": 0.778, "work_function_eV": 3.47, "excess_energy_eV_per_atom": 1.831, "excess_energy_per_nominal_surface_J_m2": 2.05, "moments_in_the_atoms'_spheres_muB": {"least": -0.04, "most": 1.12, "sum": 2.16}}, "PBEsol": {"lengths_scaled_by": 0.9942, "ballistic_conductance_along": {"[001]": {"in_quanta_of_2e2_over_h": 1.56, "per_area_of_the_cross_section_per_fOhm_m2": 0.774, "the_bulk's_per_fOhm_m2": 0.742, "over_the_bulk's": 1.04, "quanta_with_the_chemical_potential_shifted_by_eV": {"-0.2": 1.92, "-0.1": 1.52, "+0.1": 2.91, "+0.2": 3.62}, "percent_in_the_up_spin": 66, "conductivity_over_the_bulk's_if_all_states_had_one_lifetime": 1.0}}, "density_of_states_at_the_chemical_potential_per_eV_and_atom_of_the_conductor": 0.602, "the_bulk's_density_of_states": 0.891, "work_function_eV": 3.43, "excess_energy_eV_per_atom": 1.907, "excess_energy_per_nominal_surface_J_m2": 2.16, "moments_in_the_atoms'_spheres_muB": {"least": -0.01, "most": 0.89, "sum": 1.76}}, "RPBE": {"lengths_scaled_by": 1.0112, "ballistic_conductance_along": {"[001]": {"in_quanta_of_2e2_over_h": 1.53, "per_area_of_the_cross_section_per_fOhm_m2": 0.731, "the_bulk's_per_fOhm_m2": 0.716, "over_the_bulk's": 1.02, "quanta_with_the_chemical_potential_shifted_by_eV": {"-0.2": 1.88, "-0.1": 1.51, "+0.1": 2.12, "+0.2": 3.65}, "percent_in_the_up_spin": 67, "conductivity_over_the_bulk's_if_all_states_had_one_lifetime": 1.08}}, "density_of_states_at_the_chemical_potential_per_eV_and_atom_of_the_conductor": 0.519, "the_bulk's_density_of_states": 0.905, "work_function_eV": 3.33, "excess_energy_eV_per_atom": 1.616, "excess_energy_per_nominal_surface_J_m2": 1.77, "moments_in_the_atoms'_spheres_muB": {"least": -0.02, "most": 0.95, "sum": 1.86}}}, "agreement_on_the_conductance_per_area": {"[001]": {"range_across_methods_as_percent_of_their_mean": 6, "it_is": "within 3% of the bulk's in at least one method"}}, "inside_the_wire": {"about": "In r²SCAN. The shares of the conductance along [001] weigh each state by its projections on the atoms' spheres, which favour d orbitals.", "a_bond_joins_atoms_of_the_ideal_cut_within_A": 3.37, "percent_of_the_bulk's_bonds_lost": 58, "mean_change_in_a_bond's_length_percent": -6.2, "widest_distance_across_between_nuclei_A": 2.6, "percent_of_atoms_that_lost_a_bond": 100, "percent_of_the_conductance_on_those": 100}, "structure_in_r²SCAN": {"repeat_A": [[4.0631, 0.0, 0.0]], "currents'_directions": {"[001]": [1.0, 0.0, 0.0]}, "atoms_A": [["Al", 0.0, 3.45, 4.657], ["Ti", 2.032, 4.64, 5.975], ["Ti", 2.032, 2.26, 5.976], ["Al", 0.0, 3.45, 7.294]], "their_moments_muB": [-0.04, 1.12, 1.12, -0.04]}, "notes_on_the_results": {"doubts": ["It has moments in r²SCAN, unlike the bulk in these runs. r²SCAN tends to overestimate a metal's moments, so they may be too large or spurious.", "In PBEsol the conductance changes by over half within 0.1 eV of the chemical potential, so a small error in the levels would move it much."]}, "run_times": ["r²SCAN relaxation of a bulk crystal, in VASP (2 atoms): 24 s on 16 vCPUs (AMD EPYC).", "r²SCAN bands of a bulk crystal, in VASP (2 atoms): 629 s on 16 vCPUs (Intel Xeon).", "PBEsol relaxation of a bulk crystal, in VASP, 2 runs (2 atoms): 21 to 22 s each on 16 vCPUs (AMD EPYC).", "PBEsol bands of a bulk crystal, in VASP (2 atoms): 284 s on 16 vCPUs (AMD EPYC).", "RPBE relaxation of a bulk crystal, in VASP, 2 runs (2 atoms): 9 to 23 s each on 16 vCPUs (AMD EPYC).", "RPBE bands of a bulk crystal, in VASP (2 atoms): 62 s on 16 vCPUs (AMD EPYC).", "PBEsol relaxation of a wire, in VASP, 2 runs (4 atoms): 23 to 31 s each on 16 vCPUs (AMD EPYC).", "r²SCAN relaxation of a wire, in VASP, 2 runs (4 atoms): 71 to 206 s each on 16 vCPUs (Intel Xeon).", "r²SCAN single point of a wire, in VASP, 5 runs (4 atoms): 93 to 279 s each on 16 vCPUs (AMD EPYC).", "r²SCAN bands of a wire, in VASP (4 atoms): 419 s on 16 vCPUs (AMD EPYC).", "r²SCAN single point of a bulk crystal, in VASP (2 atoms): 54 s on 16 vCPUs (Intel Xeon).", "PBEsol bands of a wire, in VASP (4 atoms): 155 s on 16 vCPUs (Intel Xeon).", "PBEsol single point of a wire, in VASP (4 atoms): 62 s on 16 vCPUs (AMD EPYC).", "PBEsol single point of a bulk crystal, in VASP (2 atoms): 18 s on 16 vCPUs (AMD EPYC).", "RPBE bands of a wire, in VASP (4 atoms): 143 s on 16 vCPUs (AMD EPYC).", "RPBE single point of a wire, in VASP (4 atoms): 43 s on 16 vCPUs (AMD EPYC).", "RPBE single point of a bulk crystal, in VASP (2 atoms): 15 s on 16 vCPUs (AMD EPYC)."]}